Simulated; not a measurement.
{"formula": "GdScO3", "space_group": "Pnma", "property": "the electronic and static permittivities, Born charges and optical vibrations at Γ", "method": {"name": "the dielectric response, starting from the crystal as relaxed in HSE06", "program": "our DFT code", "run_in": "HSE06", "as_run": ["Our DFT code calculated the response to a field and the vibrations at Γ by perturbation theory in HSE06, for the relaxed crystal, in its magnetic order. The force constants come from a coarser k-mesh than usual, on which soft polar vibrations come out too soft."], "by_quantity": ["birefringence: HSE06, of the electrons alone, at long wavelengths; in size", "refractive index: HSE06, of the electrons alone, at long wavelengths"], "in_general": "Perturbation theory gives the electronic permittivity and, except in most magnets, the Born charges. Where it can't take the ground state's functional, another stands in. Harmonic vibrations give the ions' part. Against measurements, r²SCAN's electronic permittivity was typically 5% off (HSE06's 2%), at worst 31% high or 66% low, and the top frequency 3%. Across 120 crystals, r²SCAN's static permittivity was typically 4% off below 20, and 21% above. Our DFT code gives the electrons' response and force constants. A repeat uses VASP. Our own scripts take slopes where runs give only forces or Berry phases, impose symmetry and sum rules, find the modes, and apply Gonze and Lee's formulas."}, "notes": ["Our DFT code calculated the response to a field and the vibrations at Γ by perturbation theory in HSE06, for the relaxed crystal, in its magnetic order. The force constants come from a coarser k-mesh than usual, on which soft polar vibrations come out too soft."], "structure": {"cell": {"a": 5.738, "b": 7.953, "c": 5.477}, "sites": [["Gd", "4c", 0.0592, 0.25, 0.4816], ["Sc", "4a", 0, 0, 0], ["O", "4c", 0.4491, 0.25, 0.6221], ["O", "8d", 0.1964, 0.5642, 0.6944]], "relaxed_in": "HSE06", "starting_structure": "a measured one from the Crystallography Open Database"}, "values": {"electronic_permittivity": 4.2, "static_permittivity": 25.4, "refractive_index": 2.05, "birefringence": 0.05, "lowest_optical_vibration_at_Γ_in_cm⁻¹": 85, "highest_vibration_at_Γ_without_the_longitudinal_shift_in_cm⁻¹": 669, "highest_vibration_at_Γ_with_the_longitudinal_shift_in_cm⁻¹": 687}, "notes_on_the_results": {"notes": ["Electronic permittivity ε∞, with the ions held: 4.25 along a, 4.07 along b and 4.28 along c, with a mean of 4.20. Well below the gap and above the vibrations, the mean gives a refractive index of 2.050, and the birefringence is 0.050.", "Born charges in e, as means over directions: Gd +3.88 (principal values +3.55, +3.87 and +4.23), Sc +3.90, O1 −2.60 (principal values −2.93, −2.93 and −1.95), O2 −2.59 (principal values −3.16, −2.47 and −2.13).", "Static permittivity, with the ions free and the cell held: 21.5 along a, 29.7 along b and 25.2 along c, with a mean of 25.4. Of the 21.2 that the ions add to the mean, 5.52 comes from the vibration at 120 cm⁻¹ (kinetic energy 69% O, 20% Gd and 11% Sc), 3.61 from that at 166 cm⁻¹ (54% O, 29% Gd and 16% Sc) and 2.10 from that at 192 cm⁻¹ (43% O, 33% Gd and 24% Sc). The lowest vibration that adds 0.1 or more is at 99 cm⁻¹ (83% Gd and 12% Sc), and adds 0.31. The polar vibrations' mean frequency, weighted by what each adds and taken over inverse squares, is 172 cm⁻¹.", "Optical vibrations at Γ, without the longitudinal shift, run from 85 to 669 cm⁻¹, and number 57. The lowest one's kinetic energy is 77% Gd and 17% O, and the highest one's 100% O. With the field that a long polar wave brings, the highest frequency in any direction is 687 cm⁻¹, and that vibration's kinetic energy is 76% O and 20% Sc."]}, "run_times": {"this_calculation": ["Our DFT code, HSE06 DFPT Γ-point phonons with their ground state (20 atoms, 3×3×3 k-mesh, spin-polarised): 35 min on 32 vCPUs (AMD EPYC).", "Our DFT code, HSE06 single point (20 atoms, 18 k-points, spin-polarised): 39 s on 16 vCPUs (AMD EPYC).", "Our DFT code, HSE06 DFPT permittivity and Born charges with their ground state, 2 runs (20 atoms, spin-polarised): 12 min (18 k-points) and 25 min (54 k-points) on 32 vCPUs (Intel Xeon).", "Together these used 38 vCPU-hours."]}}